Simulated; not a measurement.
{"formula": "Li4NCl", "space_group": "R-3m", "property": "Seebeck coefficient against doping and temperature", "of": {"carriers": "electrons"}, "method": {"name": "Boltzmann equation at a constant relaxation time, on HSE06's bands with spin–orbit coupling, as our own script fitted them to its levels and r²SCAN's", "program": "The DFT code and BoltzTraP2 26.3.1", "known_error": "In our only tests with gaps over 1 eV in r²SCAN, on three oxides and TiCoSb, whose gaps reach 2.2 eV, it fell short of all 14 measured coefficients, typically by a third."}, "notes": ["BoltzTraP2 interpolated the bands from 202 k-points that symmetry leaves distinct, and misses further points near the edges by about 1 meV.", "Each mass is that of one parabolic band with as many electrons and the same conductivity or Seebeck coefficient.", "The values without an axis are for grains of all orientations side by side.", "While one sign of carrier conducts, the coefficient depends on how the relaxation time changes with energy, and not on its length. The second set of values has scattering in proportion to the density of states, which in doped crystals missed measurements by more, nearly always falling short, and sometimes had the wrong sign.", "The highest power factor is sought among the dopings of 10¹⁷ to 10²¹ per cm³ that give the coefficient the carriers' own sign, and leave the Fermi level within 0.5 eV of the gap.", "Doping only moves the Fermi level in the static crystal's bands, which is crude at 10²¹ per cm³. Phonon drag and polarons are left out, and whether the crystal can be so doped or so heated isn't calculated.", "The remaining notes are on the crystal's structure and ground state.", "The gap in r²SCAN is typically 20 to 30% too narrow, by our tests."], "values": {"net_doping_per_cm3": [1e+18, 1e+19, 1e+20, 1e+21], "seebeck_coefficient_microvolt_per_K": {"300 K": [-483, -288, -116, -33], "600 K": [-576, -379, -192, -65], "900 K": [-634, -436, -245, -94]}, "seebeck_coefficient_with_scattering_by_density_of_states_microvolt_per_K": {"300 K": [-434, -242, -83, -16], "600 K": [-524, -328, -145, -33], "900 K": [-576, -379, -189, -52]}, "seebeck_coefficient_by_axis_microvolt_per_K": {"a": {"300 K": [-483, -288, -116, -33], "600 K": [-576, -379, -192, -65], "900 K": [-634, -436, -244, -94]}, "c": {"300 K": [-484, -288, -117, -33], "600 K": [-577, -380, -192, -65], "900 K": [-634, -437, -245, -94]}}, "conductivity_over_relaxation_time_1e18_per_ohm_m_s": {"300 K": [0.065, 0.65, 6.4, 58], "600 K": [0.063, 0.63, 6.2, 58], "900 K": [0.062, 0.62, 6.1, 57]}, "conductivity_over_relaxation_time_by_axis_1e18_per_ohm_m_s": {"a": {"300 K": [0.058, 0.58, 5.7, 52], "600 K": [0.056, 0.56, 5.6, 51], "900 K": [0.055, 0.55, 5.4, 50]}, "c": {"300 K": [0.078, 0.78, 7.7, 71], "600 K": [0.077, 0.77, 7.6, 70], "900 K": [0.075, 0.75, 7.5, 69]}}, "fermi_level_above_the_conduction_band_bottom_eV": {"300 K": [-0.08, -0.02, 0.08, 0.35], "600 K": [-0.22, -0.09, 0.05, 0.34], "900 K": [-0.37, -0.19, 0.0, 0.33]}, "conductivity_mass_in_electron_masses": {"300 K": [0.44, 0.44, 0.44, 0.48], "600 K": [0.45, 0.45, 0.45, 0.49], "900 K": [0.46, 0.46, 0.46, 0.5]}, "seebeck_mass_in_electron_masses": {"300 K": [0.92, 0.93, 0.93, 1.1], "600 K": [0.95, 0.95, 0.97, 1.1], "900 K": [0.99, 0.99, 1.0, 1.1]}, "highest_power_factor_over_relaxation_time_1e10_W_per_m_K2_s": {"300 K": 8.7, "600 K": 26, "900 K": 51}, "doping_at_that_power_factor_per_cm3": {"300 K": 8e+19, "600 K": 4e+20, "900 K": 7e+20}, "seebeck_coefficient_at_that_power_factor_microvolt_per_K": {"300 K": -131, "600 K": -106, "900 K": -116}, "gap_of_these_bands_eV": 2.83}, "structure": {"cell": {"a": 3.625, "c": 19.713}, "sites": [["Li", "6c", 0, 0, 0.0966], ["Li", "6c", 0, 0, 0.3443], ["N", "3a", 0, 0, 0], ["Cl", "3b", 0, 0, 0.5]], "relaxed_in": "r²SCAN", "starting_structure": "a calculated one from the Materials Project"}, "ground_state": {"method": "r²SCAN", "program": "dft", "energy_above_hull_meV_per_atom": 0, "magnetic_order": "none"}, "notes_on_the_results": {"notes": ["The bands are r²SCAN's, corrected by a fit to HSE06's own levels at 60 k-points. Near the edges the fit misses a point that is left out of it by about 1 meV, on average.", "The bands have a gap of 2.83 eV, against a gap of 2.26 eV in r²SCAN with spin–orbit coupling.", "Within 0.3 eV of their bottom, the conduction bands have minima at the zone-boundary point k = (0, 0.5, 1) (3 valleys) and at Γ (one valley, 0.20 eV higher). Here k is in the reciprocal axes of the conventional cell. Valleys with a barrier of under 15 meV between them count as one."]}, "run_times": {"this_property": ["r²SCAN+SOC single point with band energies, 3 runs (6 atoms, 196 k-points): from 4 s (bands at 58 k-points) to 11 s (bands at 119 k-points) on 16 vCPUs, summing to 20 s.", "r²SCAN+SOC single point with band energies (6 atoms, 196 k-points, bands at 12 k-points): 6 s on 4 vCPUs (Intel Xeon).", "Gaussian-process model of a hybrid's correction to the bands, 3 runs: 1 s each on 4 vCPUs (AMD EPYC), summing to 3 s.", "HSE06+SOC single point with band energies, 2 runs (6 atoms, 75 k-points, light settings): 20 s (bands at 20 k-points) and 24 s (bands at 28 k-points) on 16 vCPUs.", "BoltzTraP2, band interpolation and Boltzmann transport (6 atoms, 3 bands, 202 irreducible k-points): 5 s on 4 vCPUs (AMD EPYC).", "BoltzTraP2, band interpolation and search for valleys (6 atoms, 3 bands, 202 irreducible k-points): 4 s on 4 vCPUs (AMD EPYC).", "Together these used 18 vCPU-minutes."]}}